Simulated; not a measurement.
{"formula": "La2InGe2", "space_group": "P4/mbm", "property": "orbital make-up of the electronic states", "method": {"name": "r²SCAN, with Löwdin's projections of the states", "program": "our DFT code", "known_error": "In our tests on 61 crystals, our DFT code and VASP agreed within 0.05 eV on a centre and 1 point on a share nine times in ten, but another choice of orbitals often changes a share by 10 to 60% of itself, and typically moves a centre by 0.1 eV, or by 0.3 for an early metal's d and 0.7 for a metal's p."}, "notes": ["Our DFT code projects the states on free atoms' orbitals, made orthogonal by Löwdin's method, and our own script averages over energy, so counts and shares are approximate.", "A shell's centre is the mean energy of the middle 80% of its filled states, over all its element's atoms, and its marks are the means around their 10% and 90% points. Its count includes its share of the bonds, so a formally empty shell has one too.", "Energies are from the Fermi level, and states are counted down to −12 eV, or −17 for La 5d, In 5s, In 5p, Ge 4s and Ge 4p. A shell may have gaps between its marks, so its centre is a mean and needn't be a level. Weight in a distant band can pull a mark far out, and the centre too.", "Densities of states are of both spins, and are converged to about 5%, except beside narrow peaks and in dips. Those at the Fermi level are averaged over about 0.1 eV, so beside a steep edge they take in its tail.", "The rest of the states lies in shells that aren't named, such as most elements' outer s, or in no orbital, as between the atoms. Most metals' empty p shells aren't projected on, so their neighbours' counts and shares take in part of that weight.", "The d shell of La is wide enough to take in part of the neighbours' states, so its weight in the filled states and at the Fermi level can be too high.", "The f shell of La is empty in the free atom, so its count is mixed in from other states, and its weight in the filled states and at the Fermi level depends much on the projection.", "These states are calculated without spin–orbit coupling, which would split In 5p."], "caution": "The crystal's structure or ground state is in some doubt; see the notes after the results.", "structure": {"cell": {"a": 7.729, "c": 4.446}, "sites": [["La", "4g", 0.1809, 0.6809, 0], ["In", "2b", 0, 0, 0.5], ["Ge", "4h", 0.3848, 0.8848, 0.5]], "relaxed_in": "r²SCAN", "starting_structure": "a calculated one from the Materials Project"}, "values": {"filled_shells": {"La 5d": {"electrons_per_atom": 2.1, "centre_eV": -2.22, "lower_mark_eV": -7.2, "upper_mark_eV": -0.4}, "La 4f": {"electrons_per_atom": 0.2, "centre_eV": -1.53, "lower_mark_eV": -4.8, "upper_mark_eV": -0.2}, "In 5s": {"electrons_per_atom": 1.2, "centre_eV": -5.2, "lower_mark_eV": -7.7, "upper_mark_eV": -1.1}, "In 5p": {"electrons_per_atom": 1.8, "centre_eV": -2.34, "lower_mark_eV": -6.9, "upper_mark_eV": -0.8}, "Ge 4s": {"electrons_per_atom": 1.3, "centre_eV": -8.31, "lower_mark_eV": -9.8, "upper_mark_eV": -4.6}, "Ge 4p": {"electrons_per_atom": 2.8, "centre_eV": -2.33, "lower_mark_eV": -5.5, "upper_mark_eV": -0.9}}, "states_at_the_fermi_level_per_eV_per_atom": 0.47, "mean_states_per_eV_per_atom_in_ranges_from_the_fermi_level": {"−1.5 to 0 eV": 0.62, "−0.3 to 0 eV": 0.51, "0 to 0.3 eV": 0.42, "0 to 1.5 eV": 0.7}, "shares_at_the_fermi_level_percent": {"La 5d": 52, "Ge 4p": 17, "In 5p": 10, "In 5s": 8, "La 4f": 7, "Ge 4s": 3, "the rest": 4}, "states_at_the_fermi_level_per_eV_per_atom_of_its_element": {"La 5d": 0.61, "La 4f": 0.077, "In 5s": 0.19, "In 5p": 0.24, "Ge 4s": 0.04, "Ge 4p": 0.2}}, "ground_state": {"method": "r²SCAN", "program": "our DFT code", "energy_above_hull_meV_per_atom": 0, "magnetic_order": "none"}, "notes_on_the_results": {"notes": ["Within 1.5 eV of the Fermi level the density of states, per eV and atom and averaged over about 0.1 eV, is highest (1.43) at +1.30 eV. Within 1.5 eV of the Fermi level it is lowest (0.24) at −0.55 eV.", "The remaining notes are on the crystal's structure and ground state.", "Learned potentials relaxed some other structures of this formula and put them higher, and DFT didn't calculate them, so one may still be lower."]}, "run_times": {"this_property": ["Our DFT code, r²SCAN single point with density of states (10 atoms, 200 k-points, 1,215-point k-mesh for the density of states): 37 s on 16 vCPUs (AMD EPYC)."]}}